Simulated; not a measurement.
{"formula": "Mg2CdS3", "space_group": "Fdd2", "property": "point defect", "of": {"defect": "Al on Mg's site", "site": ["Mg", "8a", 0, 0, 0]}, "method": {"name": "r²SCAN supercell at one k-point, searched from several starting structures in PBEsol, corrected for its size, and set against HSE06's band edges", "program": "VASP 6.6.1, with our DFT code for the band edges and the permittivity, and pydefect 0.10.1 for the correction"}, "notes": ["The remaining notes are on the crystal's structure and ground state.", "The gap in r²SCAN is typically 20 to 30% too narrow, by our tests."], "caution": "Some of these results are doubtful; see the notes after them.", "structure": {"cell": {"a": 8.102, "b": 24.308, "c": 11.464}, "sites": [["Mg", "8a", 0, 0, 0], ["Mg", "8a", 0, 0, 0.4994], ["Mg", "16b", 0.0008, 0.166, 0.4989], ["Cd", "16b", 0.0007, 0.3319, 0.4992], ["S", "16b", 0.0003, 0.2464, 0.3703], ["S", "16b", 0.0077, 0.0814, 0.8751], ["S", "16b", 0.0073, 0.4171, 0.8775]], "relaxed_in": "r²SCAN", "starting_structure": "a calculated one from the Alexandria database"}, "values": {"host_band_gap_eV": 3.57, "stable_charges": [1, 0], "transition_levels": [{"charges": "+1/0", "above_valence_band_eV": 3.5, "below_conduction_band_eV": 0.07, "kind": "shallow donor"}], "formation_energy_with_fermi_level_at_valence_band_top_eV": {"+1": -2.41, "0": 1.09, "-1": 5.31}, "formation_energy_with_fermi_level_in_mid_gap_eV": -0.62, "growth_for_these_energies": {"favours_the_defect": "most", "chemical_potentials_from_elements_at_0_K_eV": {"Al": -0.82, "Mg": -1.74}, "in_equilibrium_with": ["the phases into which the crystal would decompose, in its place", "elemental Cd", "solid CdS from the Materials Project", "solid MgS from the Materials Project", "solid CdAl₂S₄ from the Materials Project"]}}, "ground_state": {"method": "r²SCAN", "program": "our DFT code", "energy_above_hull_meV_per_atom": 21, "magnetic_order": "none"}, "notes_on_the_results": {"notes": ["Charges from +1 to −1 were calculated, in a supercell of 72 atoms whose images lie 11.5 Å apart. There, at one mean-value k-point, away from Γ, VASP relaxed 13 defect structures with PBEsol, and then, with r²SCAN, the best at each charge that the defect held. A relaxation stops, often at its first step in the second functional, once it is predicted to gain under 4 meV more in the first or 8 meV in the second, and that gain is counted. One that runs out of steps may have up to 50 meV left. The size correction (after Kumagai and Oba) uses a static permittivity of 7.0 to 7.1 by axis. Of three sites it is on the one that is lowest at a charge of +1, by 0.03 and 0.07 eV in PBEsol. Its other charges were started only there, and on another site its levels may differ.", "Aligned by the mean electrostatic potential, HSE06's valence-band top lies 0.42 eV below r²SCAN's, and its conduction-band bottom 0.08 eV above r²SCAN's, whose gap is 3.07 eV with the supercell's settings. Unless it is said below, a deep level stays put while those edges move, so its depth changes by that edge's shift.", "The level (+1/0) is shallow: no deeper state of its electron was found by a search that began in PBEsol, and a hydrogen-like model with a calculated band mass of 0.27 free-electron masses binds it by roughly 0.073 eV. No negative state was found to be stable in the gap (though the crossing (+1/−1) lies only 0.29 eV inside the conduction band).", "At a charge of +1, it has 4 S at 2.28 Å, where Mg had 4 S at 2.45 Å.", "At a charge of −1 it or the atoms near it can rearrange, but the best such structure that was found misses being stable by 0.64 eV where it comes nearest: it has 3 S at 2.30 to 2.34 Å and 1 Cd at 2.64 Å, where Mg had 4 S at 2.45 Å (of which 1 S is now 3.35 Å away), and lies 1.1 Å off the site.", "These energies put the crystal 21 meV per atom above its competing phases of other formulas, which is within the functional's error, so it is taken as level with them, which narrows the chemical potentials' range or fixes them.", "With the Fermi level less than 2.41 eV above the valence-band top its energy is below zero, so it would form until it had pushed the Fermi level back.", "Only the nearest neighbours are listed, so longer bonds may be left out. HSE06 often makes so wide a gap too narrow, by a few tenths of an eV or, in the widest, by over 2 eV, so levels may lie further from one edge or both than is given, and one just inside the true gap may be missed. The edges' error also passes into the formation energies of charged states, and of those with a shallow or localised carrier."], "on_the_method": {"known_error": "Twenty donors' levels were 0.15 eV from measured ones on average, but the seven deeper than 0.1 eV were 0.4 off and the worst 1.4; formation energies were 0.5 eV off for Schottky and Frenkel pairs, nearly all in halides, and a like calculation of neutral oxygen vacancies was 0.8 eV off."}}, "run_times": {"this_property": ["Our DFT code, r²SCAN single point (24 atoms, 25 k-points): 18 s on 4 vCPUs (Intel Xeon 6975P-C).", "Our DFT code, HSE06 single point (24 atoms, 15 k-points): 1.9 min on 16 vCPUs (Intel Xeon).", "Our DFT code, r²SCAN single point with band energies (24 atoms, 32 k-points, bands at 4 k-points): 29 s on 4 vCPUs (Intel Xeon 6975P-C).", "Our DFT code, r²SCAN DFPT Γ-point phonons, permittivity and Born charges with their ground state (24 atoms, 25 k-points, further k-points of its own for the field's response): 98 s on 16 vCPUs (AMD EPYC).", "pydefect, finite-size charge corrections, 18 runs: 2 to 3 s each on 4 vCPUs (AMD EPYC), summing to 41 s.", "Its runs, timed or not, include those on the perfect crystal, and any on an element, but not those behind its hull of competing phases."]}}